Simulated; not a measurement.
{"formula": "IrF6", "space_group": "Pnma", "property": "relaxed structure and formation energy", "method": {"name": "r²SCAN+rVV10", "program": "our DFT code", "known_error": "On crystals of molecules or chains in our tests, it missed measured formation enthalpies by 0.07 eV per atom and volumes by 3% on average; but in 131 F-rich crystals, r²SCAN+rVV10, mostly without a U, made every volume smaller than the measured one, by 6% on average. Its competing phases and elements may have used any of our builds. Put on one zero, their energies agreed within 0.13 meV per atom in nine of ten, but about one magnetic run in fifty ended in another state."}, "notes": ["A learned potential took the relaxation's first steps, and DFT finished it. No distortion of lower symmetry was looked for, except any that an order of spins or orbitals brings, so the crystal may be unstable against one.", "The values with spin–orbit coupling rest on a further run, with no atom moved and the spins started along c. All the others leave it out. In our tests on six compounds, our DFT code and VASP differed by 0.01 eV per atom on average in the coupling's effect on the formation energy.", "The hull is built from a list of measured and predicted phases of these elements, in the same method. Most of those were relaxed by a learned potential and then loosely by DFT, which in a few left the potential's cell as it was.", "In our tests the cohesive energies of 22 transition metals missed by 0.4 eV per atom on average, and a compound carries its elements' errors in proportion.", "The cohesive energy is relative to free atoms, and not to free molecules.", "A label such as F1 counts that element's sites, in the structure's order.", "The formation energy is relative to fcc Ir and F₂ molecules.", "Its gap is called direct or indirect in the zone of the magnetic cell, which is twice as large as the crystal's primitive cell and folds its bands.", "Without a U, the gap in r²SCAN+rVV10 of a compound with moments on an open d shell can be several times too narrow.", "With spin–orbit coupling a gap in r²SCAN+rVV10 is usually too narrow, so it needn't be nearer the real one than the gap without.", "The magnetic orders were compared without spin–orbit coupling, which is strong on Ir, and can change which is lowest.", "r²SCAN+rVV10 can choose the wrong magnetic order, or give one to a crystal that really has none."], "caution": "Some of these results are doubtful; see the notes after them.", "values": {"formation_energy_eV_per_atom": -1.646, "energy_above_hull_meV_per_atom": 0, "cohesive_energy_eV_per_atom": 3.49, "band_gap_eV": 1.48, "gap_is_direct": true, "least_direct_gap_eV": 1.48, "density_g_per_cm3": 5.5, "volume_Å3_per_atom": 13.22, "magnetic_order": "antiferromagnetic", "kind_of_order_is_decided_in_this_method": true, "net_moment_μB_per_formula_unit": 0.0, "formation_energy_with_spin_orbit_eV_per_atom": -1.659, "band_gap_with_spin_orbit_eV": 1.18, "dimensions_of_bonding": 0, "is_polar": false, "nearest_neighbours_Å": {"Ir–F": 1.84}, "neighbours": {"Ir": "6 F (3 at 1.84 and 3 at 1.85 Å) [IrF₆ octahedron]", "F1": "1 Ir at 1.84 Å", "F2": "1 Ir at 1.85 Å", "F3": "1 Ir at 1.85 Å", "F4": "1 Ir at 1.84 Å"}, "lowest_mixture_of_other_formulas": [{"formula": "IrF4", "space_group": "Fdd2", "share_of_atoms": 0.714, "formation_energy_eV_per_atom": -1.592, "structure_is_from": "the Materials Project"}, {"formula": "F2", "space_group": "Cmce", "share_of_atoms": 0.286, "formation_energy_eV_per_atom": -0.092, "structure_is_from": "the Materials Project"}], "energy_above_that_mixture_meV_per_atom": -483}, "measured": ["Measured at an unlisted temperature: a = 9.411 Å, b = 8.547 Å and c = 4.952 Å (Drews et al., Inorganic Chemistry, 2006; COD 4343835). The relaxed volume is 7.1% smaller. In the measured cell, the relaxed fractional coordinates put every atom within 0.10 Å of its measured place.", "Measured on IrF6 (phase not stated): density 4.82 g/cm³.", "Measured on IrF6 (phase not stated): density 4.8 g/cm³.", "Measured: formation enthalpy -580 kJ/mol (orthorhombic).", "Measured: volume 14.22 Å³/atom (diffraction)."], "structure": {"cell": {"a": 9.14, "b": 8.365, "c": 4.84}, "sites": [["Ir", "4c", 0.1268, 0.25, 0.0877], ["F", "4c", 0.0077, 0.25, 0.7799], ["F", "4c", 0.2453, 0.25, 0.3967], ["F", "8d", 0.0115, 0.0941, 0.247], ["F", "8d", 0.2423, 0.0942, 0.9293]], "relaxed_in": "r²SCAN+rVV10", "before_relaxation": {"source": "a measured one from the Crystallography Open Database", "space_group": "Pnma", "cell": {"a": 9.411, "b": 8.547, "c": 4.952}, "sites": [["Ir", "4c", 0.1269, 0.25, 0.0942], ["F", "4c", 0.0094, 0.25, 0.7984], ["F", "4c", 0.2438, 0.25, 0.3912], ["F", "8d", 0.0171, 0.0985, 0.2524], ["F", "8d", 0.237, 0.0987, 0.9371]]}}, "notes_on_the_results": {"notes": ["Its volume ends 7% smaller than in the measured structure from which it began. The calculation leaves out thermal and zero-point expansion.", "The strongest bonds, judged by their lengths, form separate IrF₆ groups, and the shortest contact between those is F–F at 2.85 Å.", "Another structure of this formula, one built by analogy with a form of RhF₆, in space group Im-3m, lies 44 meV per atom above the crystal.", "Its band edges weren't searched for again with spin–orbit coupling, so its gap with that may be too wide."]}, "run_times": {"relaxation_and_ground_state": ["The learned potential PET-MAD, first guess at the structure, which DFT may not use (28 atoms): 14 s on 4 vCPUs (AMD EPYC).", "Our DFT code, r²SCAN+rVV10 single point (28 atoms, 24 k-points, spin-polarised): 12 s on 4 vCPUs (AMD EPYC 9R45).", "Our DFT code, r²SCAN+rVV10 relaxation (28 atoms, 24 k-points, spin-polarised, 8 steps): 57 s on 4 vCPUs (Intel Xeon Platinum 8488C).", "Our DFT code, r²SCAN+rVV10 relaxation, 2 runs (28 atoms, spin-polarised, 2 steps): 18 s (96 k-points) and 23 s (108 k-points) on 16 vCPUs (AMD EPYC).", "Our DFT code, r²SCAN+rVV10 single point, 4 runs (28 atoms, 24 k-points, light settings): from 11 s to 26 s (spin-polarised) on 4 vCPUs, summing to 81 s.", "Our DFT code, r²SCAN+rVV10 single point, 10 runs (spin-polarised, light settings): from 5 s (28 atoms, 24 k-points) to 21 s (56 atoms, 12 k-points) on 16 vCPUs, summing to 1.9 min.", "Our DFT code, r²SCAN+rVV10 relaxation (56 atoms, 48 k-points, spin-polarised, 4 steps): 67 s on 16 vCPUs (AMD EPYC).", "Our DFT code, r²SCAN+rVV10 single point with band energies, 4 runs (56 atoms, spin-polarised): from 34 s (8 k-points, bands at 14 k-points) to 1.9 min (48 k-points, bands at 76 k-points) on 16 vCPUs (AMD EPYC), summing to 4.3 min.", "Our DFT code, r²SCAN+rVV10+SOC single point with band energies (56 atoms, 8 k-points, bands at 14 k-points): 69 s on 16 vCPUs (AMD EPYC).", "Together these used 2.6 vCPU-hours."]}}